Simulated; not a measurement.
{"property": "capture of carriers at a defect's level", "host": "rutile GeO₂", "formula": "GeO2", "space_group": "P4_2/mnm", "defect": "a vacancy of Ge", "symbol": "v_Ge", "level": "(-1/-2)", "method": "Every value is calculated by DFT, and not measured, in our plane-wave PAW DFT code. Each is under its method's name: the screened hybrid HSE06; DD-r²SCAN, which is r²SCAN with a share of 1/ε∞ = 0.249 of unscreened exact exchange; the middle-range hybrid HISS; or plain r²SCAN, whose gap is too narrow. The cell has 144 sites, on r²SCAN's lattice, with one mean-value k-point and smooth cutoffs centred on 510 eV (HSE06 and HISS) and 540 eV (DD-r²SCAN and r²SCAN). Each charge's start came from a search of many sites, shapes and spins in r²SCAN and HSE06, on an earlier build. HSE06 relaxed those starts. To find two states that a downhill path joins, one charge's structure is then given the other charge and relaxed. Each method relaxed both states at those spins, and followed each along the line through the minima, with closed shells kept unpolarised. Lower electronic states were searched for at both minima's structures, and not at the other points. The points take a looser SCF tolerance than the default, which moved a test's energy by under 0.2 meV. Where the carrier leaves its orbital on the defect, the difference of the two curves is extended as a straight line. Levels have Kumagai and Oba's correction (Phys. Rev. B 89, 195205), and count from that method's own band edges. The ions beyond the cell are added, as a second vibration that a point charge displaces, to the relaxation energies, Huang–Rhys factors, light, barriers and cross-sections. Cross-sections follow Alkauskas, Yan and Van de Walle (Phys. Rev. B 90, 075202), on each method's anharmonic curves. All take HSE06's electron–phonon coupling with the bands within 26 meV of the edge, uncorrected for the cell's charge, and a point charge's Sommerfeld factor at HSE06's harmonic mean mass. That analysis is by our own code. There is no spin–orbit coupling, dispersion term, vibrational entropy or narrowing of the gap by vibrations.", "lab_check": {"result": "This kind missed most of the marks that were set before it was compared with measurements. Only its levels passed. The figures are HSE06's, mostly for Si, Ge and GaN, and no gate oxide or silicon nitride was checked.", "levels": "Passed in HSE06 and DD-r²SCAN, and missed in the other two. 55 of 57 were found, and missed by 0.13 eV on average (10% of the gap), and by up to 0.67. DD-r²SCAN's missed by 0.13, HISS's by 0.18 and r²SCAN's by 0.28. Differences within a host missed by 0.14 eV, which is 90% of their mean size, though those over 0.2 eV had the right sign in 93% of pairs. The only three in oxides (Ga₂O₃ and ZnO) were all about 0.4 eV too shallow (34 to 71% of their depth). HSE06's gaps of GaN and AlN are 8% too narrow, and the other hybrids' 5 to 16% too wide. Oxides' gaps may be further off.", "relaxation_energies": "Missed. 20 were too large by 0.17 eV on average (53% of the measured mean), as an offset and not a factor, and the other hybrids' were larger still. In GaN about 0.07 eV of that comes from how the measured ones are defined. Changes within a host were good to 28%, and those over 0.1 eV had the right sign in 96% of pairs. Ten phonon energies were 37% too low, largely as they leave out the ions beyond the cell.", "light": "Missed. All 16 energies were too low, by 0.45 eV on average (17%; DD-r²SCAN's missed by 12% and HISS's by 11%) and by up to 1.3 in ZnO, though changes over 0.2 eV within a host all had the right sign. Ten widths in GaN were within 11% on average, but their order was unreliable.", "cross_sections": "Missed badly. 30 of 44 got a value. The 16 that release under three times their relaxation energy were off by a median factor of 10, and by up to 10⁵. The other 14 were off by a median factor of about 6,000, and by up to 10¹⁰ or more, nearly all too low, as were all 7 at attractive centres.", "barriers": "Missed. The cross-sections' own had a value for only 11, which missed by 0.02 eV on average, or as much as their size. Of the 16 classical barriers on the curves, 8 were under 0.1 eV, and the rest were 0.12 to 2.3 eV. So a high barrier or a small cross-section here doesn't show that the real capture is slow."}, "known_error": "A random sample, of 69 levels of 25 defects, was repeated in HSE06 in a cell about twice as large, at one k-point. In gaps over 2 eV the levels moved by 0.3% of the gap on average, the relaxation energies by 1.5% of their mean and the barriers by 5% of theirs. In narrower gaps those were 1.3%, 7% and 27%, the last mostly in a few cases. Cross-sections typically moved under twofold, but at worst by over 10⁵ (in Ge). By the later, fuller set of those repeats, about one in nine distances between the minima, and one in seven Huang–Rhys factors, moved by 10% or more. Searching 26 crossings in all coordinates changed their barriers by about 20% of their mean, and lowered 5 by over 0.1 eV. In a small cell, VASP's HSE06 repeated 172 sums of the two relaxation energies to 0.3% of their mean in the wider gaps, and to 0.5% in the narrower. In one more it ended in another electronic state, and was 55% higher. A barrier that rests on an extended curve is rough. Searching 61 defects again, with three times the random moves, found a lower state at 7 of their 183 stable charges (4%).", "definitions": "Q is the mass-weighted distance along the straight line from the higher charge's minimum (x = 0) to the lower's (x = 1). A charge's relaxation energy is its energy at the other's structure above its own minimum. Its phonon energy is from the cell's curvature along Q about that minimum, and its Huang–Rhys factor counts the phonons in its relaxation. A barrier on the curves is the least classical energy at which the two states meet, with the carrier at its band's edge. Tunnelling or a crossing off the line can make a real activation energy far lower, and a repulsive centre's field adds to it. Marcus's is (released − λ)²/4λ, for the mean relaxation energy λ, where the two are within twofold. A capture is inverted if it releases more than the final charge's relaxation energy. Light's energies are vertical ones, between the level and that band's edge. They're given where they lie in the gap and both charges keep the carrier on the defect, and don't show that it glows. A width is at half height, for a Gaussian. It takes one vibration along the line for all those in the cell, and so is narrower than they would give wherever soft and stiff ones both take part. A cross-section is for direct capture by many phonons alone, into one final structure, and is the coefficient over √(3kT/m), with the density-of-states mass. It leaves out capture through excited or hydrogen-like states, other vibrations, Auger capture and light, so a real one can be far larger. The carrier is taken to be in its band, though many oxides trap holes by themselves. A host's atom between the sites, with an empty site beside it, has sometimes just swung aside by about 1 Å, with its bonds whole. A small v is a vacancy.", "notes_with_values_in_HSE06_unless_they_name_another_method": ["Some of these results are doubtful; see the notes after them."], "band_gap_eV": {"HSE06": 3.77, "DD-r²SCAN": 5.0, "HISS": 5.04, "r²SCAN": 2.5}, "level_above_valence_band_eV": {"HSE06": 1.28, "DD-r²SCAN": 2.02, "HISS": 1.98, "r²SCAN": 0.53}, "distance_between_the_minima_u½Å": {"HSE06": 2.13, "DD-r²SCAN": 2.2, "HISS": 2.25, "r²SCAN": 2.99}, "longest_move_of_an_atom_Å": {"HSE06": 0.16, "DD-r²SCAN": 0.17, "HISS": 0.17, "r²SCAN": 0.17}, "part_of_each_relaxation_energy_from_ions_beyond_the_cell_eV": 0.32, "states": [{"charge": -1, "net_spin_μB": 1, "structure_in_HSE06": "A 6-fold site of Ge is empty."}, {"charge": -2, "net_spin_μB": 2, "structure_in_HSE06": "A 6-fold site of Ge is empty."}], "electron_capture": {"reaction": "v_Ge(-1) + e⁻ → v_Ge(-2)", "centre": "repulsive", "energy_released_eV": {"HSE06": 2.49, "DD-r²SCAN": 2.98, "HISS": 3.06, "r²SCAN": 1.97}}, "hole_capture": {"reaction": "v_Ge(-2) + h⁺ → v_Ge(-1)", "centre": "attractive", "energy_released_eV": {"HSE06": 1.28, "DD-r²SCAN": 2.02, "HISS": 1.98, "r²SCAN": 0.53}}, "agreement_between_methods": {"the_level_lies": {"in the gap's lower half": "HSE06, DD-r²SCAN, HISS and r²SCAN"}}, "atoms_in_HSE06": {"bonds_and_near_distances_that_change_most_Å_from_-1_to_-2": ["Ge2–O1 1.931 → 1.762", "Ge1–O1 1.895 → 1.742", "O10–Ge2 1.857 → 1.984", "O2–O5 2.815 → 2.911", "Ge1–O9 1.870 → 1.964", "O2–O6 3.995 → 4.053", "O2–O3 3.018 → 3.069", "O7–Ge3 1.908 → 1.864", "Ge1–O7 1.885 → 1.927"], "shortest_distances_between_a_vacancy's_neighbours_Å": ["O–O 2.54 → 2.58 (2.42 in the perfect crystal)", "O–O 2.58 → 2.58 (2.42 in the perfect crystal)", "O–O 2.77 → 2.78 (2.68 in the perfect crystal)", "O–O 2.78 → 2.78 (2.68 in the perfect crystal)", "O–O 2.76 → 2.81 (2.68 in the perfect crystal)", "O–O 2.79 → 2.82 (2.68 in the perfect crystal)"], "columns": "atom | place at x = 0, in Å from the defect's middle | move to x = 1, in Å | moments at x = 0 and 1, in μB | Bader charges likewise", "nearest_atoms": ["O1 | -0.92 -0.88 1.49 | 0.01 -0.02 0.03 | 0.83 0.01 | -0.71 -1.28", "O2 | 0.94 0.85 1.50 | 0.07 -0.03 0.05 | 0.82 0.82 | -0.71 -0.73", "O3 | 0.91 0.89 -1.52 | 0.01 0.01 0.00 | -0.01 0.01 | -1.28 -1.28", "O4 | 1.38 -1.43 0.00 | 0.01 0.00 -0.02 | 0.01 0.02 | -1.23 -1.24", "O5 | -1.40 1.42 0.03 | 0.01 0.02 -0.01 | 0.04 0.02 | -1.23 -1.24", "O6 | -1.01 -0.83 -1.55 | 0.00 0.01 0.00 | -0.83 0.82 | -0.72 -0.73", "Ge1 | -0.01 0.00 2.89 | -0.09 -0.08 -0.08 | 0.03 0.01 | 2.63 2.63", "O7 | 1.32 -1.33 2.83 | 0.03 -0.02 0.03 | 0.04 0.02 | -1.31 -1.31", "Ge2 | -2.27 -2.26 1.44 | 0.11 0.12 0.01 | 0.01 0.00 | 2.63 2.62", "O8 | -3.06 -1.35 -2.86 | 0.01 0.01 0.00 | -0.07 0.07 | -1.29 -1.29", "O9 | 0.85 0.85 4.32 | -0.02 -0.02 -0.03 | 0.00 0.00 | -1.32 -1.32", "O10 | -3.57 -3.58 1.43 | 0.02 0.02 0.00 | 0.00 0.00 | -1.32 -1.31", "Ge3 | 2.20 -2.20 4.29 | 0.00 0.00 -0.01 | 0.00 0.00 | 2.63 2.63"]}, "host_crystal": {"primitive_cell_Å": ["0.0000 0.0000 2.8701", "4.4116 0.0000 0.0000", "0.0000 4.4116 0.0000"], "supercell_matrix": [[3, 0, 2], [-3, 2, 0], [-3, 0, 2]], "nearest_image_Å": 12.3, "means_over_directions_in_r²SCAN": {"optical_permittivity": 4.02, "static_permittivity": 13.1, "mean_longitudinal_optical_phonon_meV": 91}, "masses_of_one_band_and_valley_in_HSE06": {"electron": {"density_of_states": 0.27, "harmonic_mean": 0.27}, "hole": {"density_of_states": 1.3, "harmonic_mean": 1.3}}}, "notes_on_the_results": {"notes_with_values_in_HSE06_unless_they_name_another_method": ["This v_Ge(-1) lies 0.47 eV above the lowest that was found at that charge, and so is metastable. The level between the two charges' lowest states is at 1.75 eV from the valence band's edge.", "v_Ge(-1) has opposed moments, and may be a broken-symmetry stand-in for its true spin state.", "In HSE06, DD-r²SCAN, HISS and r²SCAN the carrier couldn't be followed, since in HSE06 another atom's moment also reverses between the two states, so there are no curves.", "In r²SCAN an atom ended over 0.25 Å from its start, so the values are for another structure than HSE06's."]}, "run_times": ["HSE06 relaxation and search for lower electronic states in our DFT code, 4 runs (143 atoms): 19 to 53 s each on one H100.", "HSE06 in our DFT code: both charges' relaxations, the points of both curves, and the searches for lower electronic states (143 atoms): 265 s on one H100.", "HSE06 relaxation of the perfect supercell, and band edges in the primitive cell, in our DFT code (144 atoms): 15 s on one H100.", "HSE06 electron–phonon couplings with the band edges in our DFT code (143 atoms): 88 s on one H100.", "DD-r²SCAN in our DFT code: both charges' relaxations, the points of both curves, and the searches for lower electronic states (143 atoms): 336 s on one H100.", "DD-r²SCAN relaxation of the perfect supercell, and band edges in the primitive cell, in our DFT code (144 atoms): 16 s on one H100.", "HISS in our DFT code: both charges' relaxations, the points of both curves, and the searches for lower electronic states (143 atoms): 361 s on one H100.", "HISS relaxation of the perfect supercell, and band edges in the primitive cell, in our DFT code (144 atoms): 26 s on one H100.", "r²SCAN in our DFT code: both charges' relaxations, the points of both curves, and the searches for lower electronic states (143 atoms): 1,676 s on 32 vCPUs (AMD EPYC 9755).", "r²SCAN relaxation of the perfect supercell, and band edges in the primitive cell, in our DFT code (144 atoms): 33 s on 32 vCPUs (Intel Xeon)."]}